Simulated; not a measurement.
{"formula": "Na2Mg(CO3)2", "space_group": "R-3", "property": "refractive index and optical absorption", "method": {"name": "r²SCAN by independent particles, moved to HSE06's gap, without excitons, local fields, phonons or spin–orbit coupling", "program": "dft", "known_error": "In our tests on 54 crystals with direct gaps over 1.2 eV, it missed the refractive index measured below the gap by 3% on average, while Abbe numbers were about a quarter too high, and absorption near the edge was often only half the measured."}, "notes": ["Local fields, which are strong in a molecule or a molecular ion, would lower the index most along its bonds, and can halve the birefringence, though they hardly changed a carbonate's.", "The onsets share the error of HSE06's gap. In our tests on 19 crystals other than halides to which it gave over 6 eV, HSE06 missed the measured gap, mostly an edge of absorption, by 0.65 eV on average, and was usually too narrow.", "The remaining notes are on the crystal's structure and ground state.", "The gap in r²SCAN is typically 20 to 30% too narrow, by our tests."], "values": {"refractive_index_at_long_wavelengths": 1.56, "electronic_permittivity": 2.45, "refractive_index_at_589_nm": 1.58, "refractive_index_at_589_nm_by_polarisation": {"across c": 1.63, "along c": 1.46}, "birefringence_at_long_wavelengths": 0.161, "birefringence_at_589_nm": 0.168, "abbe_number": 70, "onset_of_direct_absorption_at_1_per_μm_eV": 7.12, "onset_above_band_gap_eV": 0.54, "onset_of_direct_absorption_at_10_per_μm_eV": 8.24, "direct_absorption_at_589_nm_per_μm": 0, "efficiency_of_an_ideal_solar_cell_0.5_μm_thick_by_direct_absorption_percent": 0.0}, "measured": ["The measured refractive index is 1.45, for light polarised along c (quoted by Swanson et al., NBS Monograph 25, Section 11, 1974).", "The measured refractive index is 1.605, for light polarised in the basal plane (quoted by Swanson et al., NBS Monograph 25, Section 11, 1974).", "An index that is measured with visible or near-infrared light lies above its long-wavelength limit, and the more so the nearer the light is to the gap.", "Measured: refractive index 1.45 (at 589 nm, along c).", "Measured: refractive index 1.605 (eitelite, at 589 nm, in the basal plane).", "Measured: refractive index 1.594 (at 589 nm, in the basal plane).", "Measured: refractive index 1.45 (eitelite, at 589 nm, along c)."], "structure": {"cell": {"a": 4.929, "c": 16.25}, "sites": [["Na", "6c", 0, 0, 0.1979], ["Mg", "3a", 0, 0, 0], ["C", "6c", 0, 0, 0.4097], ["O", "18f", 0.0432, 0.451, 0.2556]], "relaxed_in": "r²SCAN", "starting_structure": "a measured one from the Crystallography Open Database"}, "ground_state": {"method": "r²SCAN", "program": "dft", "energy_above_hull_meV_per_atom": 0, "magnetic_order": "none"}, "notes_on_the_results": {"notes": ["Every transition is moved up by 1.31 eV, which makes the least direct gap 6.68 eV, as in HSE06. The band gap in HSE06 is 6.58 eV, and without phonons nothing is absorbed between the two.", "The transition across r²SCAN's least direct gap, at Γ, is forbidden or nearly so: its Kane energy 2|p|²/m is under 0.01 eV. The first transition at that point whose mean Kane energy is 1 eV or more lies 1.81 eV higher.", "Direct absorption that is under 1 per μm, but can still matter in a thick piece, begins at the least direct gap of 6.68 eV.", "Some polarisation reaches 1 per μm at 6.93 eV, and at 7.25 eV all of them do, a spread of 0.33 eV. By axis, it is first reached at 7.25 eV across c and 6.93 eV along c. In between, the strongest absorption falls back to 1.8 per μm, at 7.25 eV.", "Up to 14 eV, the mean ε₂, smoothed, has a peak of 5.5 at 9.2 eV."]}, "run_times": {"this_property": ["HSE06 single point (11 atoms, 4×4×4 k-mesh): 7 s on 16 vCPUs (AMD EPYC).", "r²SCAN single point with independent-particle optics, 2 runs (11 atoms, 196 k-points): 8 s (1 k-point for the optics, 19 empty bands) and 91 s (28 empty bands) on 4 vCPUs (AMD EPYC).", "Together these used 8.5 vCPU-minutes."]}}